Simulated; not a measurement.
{"formula": "Ca2EuSbBr3", "space_group": "P4/mmm", "property": "magnetic ordering temperature, exchange couplings and magnons", "method": {"name": "r²SCAN+U (U = 5.4 eV on Eu) linear response, with a classical Monte Carlo", "program": "The DFT code and UppASD 6.0.2", "known_error": "It gave 0.5 to 2.9 times the measured one, and came within a quarter for none."}, "notes": ["These values belong to the calculated collinear order, which may well not be the real one, and another order would have others.", "The spins are turned slightly, with all the electrons free to relax, and the energy is mapped on E = −Σ J e·e over pairs of unit vectors, so a positive J favours parallel spins.", "The model leaves out anisotropy, which can hold a collinear order against a small gain.", "The Curie–Weiss temperature is much rougher than an ordering temperature, and can have the wrong sign where couplings compete.", "A coupling's neighbours are the number of such pairs that an atom of its first site has, on average.", "With the same couplings, quantum spins S would have mean-field and Curie–Weiss temperatures (S + 1)/S times as large as these classical ones.", "The model leaves out the spins' dipolar energy, which matters where they order at a few kelvin.", "With a U the couplings and magnons may still be too strong. Classical spins order too low, which can hide that in the temperature.", "The values leave out spin–orbit coupling.", "The remaining notes are on the crystal's structure and ground state.", "r²SCAN can make the volume of a compound of divalent Eu 5% too small.", "r²SCAN puts europium's filled 4f states too high, so the real gap may be much wider than r²SCAN's.", "The ground state's two gaps alone don't show whether spin–orbit coupling has inverted the bands.", "With spin–orbit coupling a gap in r²SCAN+rVV10 is usually too narrow, unless the bands are inverted, so it needn't be nearer the real one than the gap without.", "r²SCAN+rVV10 can choose the wrong magnetic order, or give one to a crystal that really has none."], "caution": "Some of these results are doubtful; see the notes after them.", "values": {"neel_temperature_K": null, "mean_field_temperature_K": null, "curie_weiss_temperature_K": -23, "model_keeps_the_order": false, "magnon_bandwidth_meV": null, "mean_spins_with_what_they_induce_μB": {"Eu": 7.01}, "chief_couplings": [{"pair": "Eu–Eu", "distance_Å": 6.1, "neighbours": 4, "spins": "parallel", "J_meV": -0.21}, {"pair": "Eu–Eu", "distance_Å": 6.23, "neighbours": 2, "spins": "opposed", "J_meV": -2.58}, {"pair": "Eu–Eu", "distance_Å": 12.46, "neighbours": 2, "spins": "parallel", "J_meV": -0.09}]}, "structure": {"cell": {"a": 6.101, "c": 6.229}, "sites": [["Ca", "2e", 0, 0.5, 0.5], ["Eu", "1a", 0, 0, 0], ["Sb", "1b", 0, 0, 0.5], ["Br", "1d", 0.5, 0.5, 0.5], ["Br", "2f", 0, 0.5, 0]], "relaxed_in": "r²SCAN+rVV10", "starting_structure": "a calculated one from the Open Quantum Materials Database"}, "ground_state": {"method": "r²SCAN+rVV10", "program": "dft", "energy_above_hull_meV_per_atom": 21, "magnetic_order": "antiferromagnetic"}, "notes_on_the_results": {"notes": ["Europium's couplings are weak, so they can be sensitive to the PAW data, to the U, and to the orbitals on which that acts, which here are orthogonalised pseudo-atomic ones.", "In this calculation it is an insulator.", "All of one atom's couplings add up to: Eu +4.26 meV. In such a sum each counts as positive where it favours this order. The model fades them out between 7 and 14 Å, and each sum is of the faded ones, though the chief couplings are given whole. In the model, parallel spins lie 5.1 meV per spin above this order, with the structure held.", "Cooled in UppASD, the model ends in another collinear order, 0.88 meV per spin below this order. That gain is 29.2% of the cooled state's energy. In that state the Eu–Eu pairs at 6.10 Å that are parallel in this order have a mean cosine of −1.00, and the Eu–Eu pairs at 8.72 Å that are opposed in this order have a mean cosine of +1.00.", "In a classical Monte Carlo (UppASD) the cooled state orders at 11 K, against 23 K in mean field. Since that state isn't the collinear order that was calculated, neither of its temperatures is given as a value. Couplings from small turns may not hold so far from the calculated order, so they suggest only that turning some spins would lower it.", "The response is on a k-mesh of 75 points, with a smearing of 0.05 eV."]}, "run_times": {"this_property": ["r²SCAN+U single point (14 atoms, 75 k-points, spin-polarised, light settings): 19 s on 4 vCPUs (Intel Xeon).", "r²SCAN+U single point with exchange couplings (14 atoms, 75 k-points, spin-polarised): 5.3 min on 16 vCPUs (Intel Xeon).", "UppASD, classical Heisenberg Monte Carlo temperature scan with the model's ground state (2 spins and 56 couplings per cell, supercells of some thousands of spins): 90 s on 2 vCPUs (AMD EPYC).", "Together these used 90 vCPU-minutes."]}}